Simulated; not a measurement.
{"formula": "As2Se3", "space_group": "P2_1/c", "property": "point defect", "of": {"defect": "Se on As's site", "site": ["As", "4e", 0.374, 0.1972, 0.7646]}, "method": {"name": "DD-RSH-CAM supercell at one k-point, with the atoms relaxed from where r²SCAN+rVV10 left them after a search in PBEsol, and corrected for its size, with r²SCAN+rVV10's changes of energy in a larger supercell of 120 atoms", "program": "VASP 6.6.1, with our DFT code for the band gap and the permittivities, and pydefect 0.10.1 for the correction", "known_error": "This sort of defect wasn't checked systematically, but donors' levels deeper than 0.1 eV were 0.4 eV from measured ones on average, and anion vacancies' 0.2 eV; those tests had no larger supercell and no relaxation in the hybrid."}, "notes": ["Only the nearest neighbours are listed, so longer bonds may be left out. An element's sites are numbered in the order in which the structure lists them.", "The remaining notes are on the crystal's structure and ground state.", "The gap in r²SCAN+rVV10 is typically 20 to 30% too narrow, by our tests."], "caution": "Some of these results are doubtful; see the notes after them.", "structure": {"cell": {"a": 4.327, "b": 10.001, "c": 12.799, "beta": 109.23}, "sites": [["As", "4e", 0.1074, 0.1756, 0.4892], ["As", "4e", 0.374, 0.1972, 0.7646], ["Se", "4e", 0.1291, 0.6195, 0.5972], ["Se", "4e", 0.3164, 0.0914, 0.3468], ["Se", "4e", 0.4409, 0.7022, 0.3782]], "relaxed_in": "r²SCAN+rVV10", "starting_structure": "a measured one from the Crystallography Open Database"}, "values": {"host_band_gap_eV": 2.25, "stable_charges": [1, 0, -1], "transition_levels": [{"charges": "+1/0", "above_valence_band_eV": 1.01, "below_conduction_band_eV": 1.24}, {"charges": "0/-1", "above_valence_band_eV": 1.14, "below_conduction_band_eV": 1.11}], "capture_of_a_carrier": {"charge_before": -1, "captures": "hole", "zero_phonon_line_eV": 1.14, "relaxation_energy_eV": 0.46, "mean_phonon_energy_meV": 14, "huang_rhys_factor": 33.9, "classical_barrier_to_nonradiative_capture_eV": 0.24, "emission_peak_if_radiative_eV": 0.67, "emission_width_at_300_K_eV": 0.37}}, "ground_state": {"method": "r²SCAN+rVV10", "program": "our DFT code", "energy_above_hull_meV_per_atom": 0, "magnetic_order": "none"}, "notes_on_the_results": {"notes": ["Charges from +1 to −1 were calculated, in a supercell of 60 atoms whose images lie 10.0 Å apart. There, at one mean-value k-point, away from Γ, VASP relaxed 19 defect structures with PBEsol, and then, with r²SCAN+rVV10, the best at each charge that the defect held. A relaxation stops, often at its first step in the second functional, once it is predicted to gain under 4 meV more in the first or 8 meV in the second, and that gain is counted. One that runs out of steps may have up to 50 meV left. The size correction (after Kumagai and Oba) uses a static permittivity of 7.4 to 14.9 by axis. Each of two sites of As had its own search through the charges. The numbers here are for the site As2, on which the defect costs least in r²SCAN+rVV10, to within 0.05 eV, at a charge of 0.", "VASP then relaxed the perfect cell and four of the defect's structures in DD-RSH-CAM, on the same lattice but without dispersion forces. The perfect cell's atoms moved by up to 0.06 Å, which gained 0.39 eV, and the defect's structures were given the same moves beforehand. The valence-band top is the perfect cell's highest level, moved by r²SCAN's step from its k-point to the true top. The gap of 2.25 eV is DD-RSH-CAM's by our DFT code on r²SCAN's structure, plus the 0.13 eV by which relaxing widened it at the cell's k-point. DD-RSH-CAM's share of exact exchange falls from 100% at short range to 11% at long range, which is the inverse of the crystal's electronic permittivity, and is half way between at 0.4 Å.", "With r²SCAN+rVV10, VASP also relaxed the states that are stable or nearly so in a larger supercell, of 120 atoms whose images lie 15.7 Å apart, and corrected them likewise. That changed their energies by +0.01 eV at +1, −0.03 eV at 0 and −0.08 eV at −1. DD-RSH-CAM wasn't run in that cell, and its energies at those charges are given the same changes.", "As the Fermi level rises through the gap, the defect's charge goes from +1 to 0, then −1. (+1/0) lies 1.01 eV above the valence-band top and 1.24 eV below the conduction-band bottom. (0/−1) lies 1.14 eV above the valence-band top and 1.11 eV below the conduction-band bottom.", "Counting from the valence-band top, the study from r²SCAN+rVV10's energies, in HSE06's gap of 2.0 eV, has (+1/0) at 0.82 eV; (0/−1) at 0.94 eV. That puts (+1/0) 1.18 eV and (0/−1) 1.06 eV below HSE06's conduction-band bottom.", "At a charge of +1, it has 3 Se at 2.33 to 2.56 Å, where As had 3 Se at 2.38 to 2.41 Å, and lies 0.3 Å off the site. At a charge of 0, with one unpaired electron and 79% of the atoms' spin on two Se, it has 2 Se at 2.32 to 2.37 Å, where As had 3 Se at 2.38 to 2.41 Å (of which 1 Se is now 2.85 Å away). At a charge of −1, it has 2 Se at 2.30 to 2.38 Å, where As had 3 Se at 2.38 to 2.41 Å (of which 1 Se is now 3.24 Å away), and lies 0.3 Å off the site, and one Se atom has moved 0.7 Å away from the defect's site.", "The defect's own relaxation in DD-RSH-CAM gained 0.03 eV at +1, 0.02 eV at 0 and 0.02 eV at −1.", "At a charge of −1 the defect can capture a hole from the valence-band top, which frees 1.14 eV. The atoms then move, by 5.8 amu^½ Å in mass-weighted distance, and give 0.46 eV to phonons, so the emission peaks at 0.67 eV. Of that relaxation, 0.03 eV is the correction for the cell's size, mostly for the ions' polarisation beyond it. The motion and its forces are only those within the cell. By the forces that set off that motion, the phonons' mean energy is 14 meV, and so the Huang–Rhys factor is 34. That makes the band 0.19 eV wide at half its height in the cold, and 0.37 eV at 300 K. The two states' parabolas cross 0.24 eV up, which is the classical barrier to capture without light. Any error in DD-RSH-CAM's gap passes into these energies. Stiff modes rule the phonons' mean energy, so the Huang–Rhys factor is a lower bound. This hybrid's light wasn't checked against measurement.", "The levels on the other site are only for information, and are from r²SCAN+rVV10's energies in the first supercell, counted from HSE06's valence-band top. On As1 it costs 0.07 eV more in mid-gap, and has (+1/0) at 0.92 eV; (0/−1) at 0.95 eV.", "The charge 0 is stable by only 0.06 eV, which is within this method's error, so it may not be stable at all."]}, "run_times": {"this_property": ["Our DFT code, r²SCAN DFPT permittivity and Born charges with their ground state (20 atoms, 45 k-points, 140-point k-mesh for the density and further k-points of its own for the field's response): 11 s on one H100 GPU.", "Our DFT code, RPA@r²SCAN dielectric matrix at one q-point with its ground state (20 atoms, 2 k-points, 2,181 empty bands, 100 eV screening cutoff): 1.7 min on 16 vCPUs (AMD EPYC).", "Our DFT code, DD-RSH-CAM single point (20 atoms, 45 k-points): 6.4 min on 32 vCPUs (AMD EPYC).", "Our DFT code, DD-RSH-CAM's screened stand-in single point with band energies (20 atoms, 45 k-points, bands at 9 k-points): 8.1 min on 32 vCPUs (AMD EPYC).", "Our DFT code, r²SCAN single point (20 atoms, 20 k-points): 11 s on 4 vCPUs (AMD EPYC).", "Our DFT code, r²SCAN single point (20 atoms, 84 k-points): 28 s on 16 vCPUs (Intel Xeon).", "Our DFT code, r²SCAN single point with band energies, 4 runs (20 atoms): from 7 s (48 k-points, bands at 4 k-points) to 19 s (20 k-points, bands at 61 k-points) on 16 vCPUs, summing to 57 s.", "Our DFT code, HSE06 single point with band energies (20 atoms, 24 k-points, bands at 6 k-points): 3.5 min on 32 vCPUs (AMD EPYC).", "Our DFT code, r²SCAN DFPT Γ-point phonons, permittivity and Born charges with their ground state (20 atoms, 45 k-points, 140-point k-mesh for the density and further k-points of its own for the field's response): 4.2 min on 16 vCPUs (AMD EPYC).", "pydefect, finite-size charge corrections, 36 runs: 2 to 5 s each on 4 vCPUs, summing to 90 s.", "Its runs, timed or not, include those on the perfect crystal, and the semilocal search for the defect's structures."]}}